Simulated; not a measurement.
{"what": "the O 1s XPS line, atom by atom", "series": ["the O 1s line in this stack, by the atom's bonds and depth, with typical atoms of the commonest and the most unlike bondings", "the core lines of nitrided SiO₂ on Si(110) and of stacks of the same bonding, by the channel's share of Ge"], "stack": "nitrided SiO₂ on strained Si₀.₇₅Ge₀.₂₅(110)", "model": "The clean cell has 235 atoms and is 10.9 × 11.5 Å in the plane. It repeats 19 Å of Si₀.₇₅Ge₀.₂₅ and 13 Å of amorphous SiO₂, with no vacuum. In the plane the Si₀.₇₅Ge₀.₂₅ has r²SCAN's lattice constant of Si (a = 5.444 Å). The alloy has its share of Ge in each plane, at random, but its atoms that bond to the film's anions are all Si, and so are those that bear H. Its band edges are those of a 16-atom cell, which in r²SCAN lay within 0.06 eV (about 10% of the gap) of the mean of six random 64-atom ones. The film is one small, fully bonded network of about 2.3 g/cm³, which stands in for the glass. It has five N atoms near interface 1 and three near interface 2, but its band edges and permittivity are taken as the pure oxide's. The channel's atoms with one, two and three bonds to O or N number 11, 0 and 0 at interface 1, and 10, 0 and 1 at interface 2. The cell has the bonds of a model of nitrided SiO₂ on Si(110). That is one of 48 networks that were annealed by switching bonds under a model of springs, with four H atoms on chosen sorts of site. The learned potential PET-MAD relaxed the lowest, and r²SCAN chose among eight for a low energy, a clean gap, a small field in the channel and a usual density. The cell was aged until 47 anneals and pushes with PET-MAD proposed nothing that r²SCAN put 0.01 eV lower. r²SCAN then relaxed its atoms and its period. A real interface has many local structures, and this is only one.", "method": "XPS binding energies by ΔSCF in VASP 6.6.1, with plane waves to 420 eV and PAW potentials, in the screened hybrid HSE06, the meta-GGA r²SCAN and the GGA PBEsol, each self-consistent. A binding energy is the total energy with one core electron taken from one atom, less the ground state's, with the atoms held. The valence electrons relax about the hole. The hole is spherical and has no spin, and the other core electrons are frozen, so there are no multiplets, spin–orbit splittings, satellites or widths. The structures were relaxed beforehand in our DFT code's HSE06. The runs have the one k-point (¼, ¼, ¼). The electron leaves the cell, and the hole's periodic images are removed by this study's own solution of Komsa and Pasquarello's model, with the layers' calculated optical permittivities. That leaves a lone hole at its nearest interface, with the thick layer on each side going on for ever, and with any layer of under 8.5 Å between them as it is. No layer has free carriers. The PAW files are Ge_d_GW, H, N, O and Si_GW. VASP's warning from BRMIX comes once, as a charged cell's run starts from neutral atoms' densities, and is harmless there. Where mixing didn't settle, a run went on by direct minimisation, and any error from FEXCP is that first try's.", "known_errors": "Against measurements, this study's HSE06 values (r²SCAN's at metals) were off on average by 0.32 eV (28.4%) in 55 shifts of atoms at interfaces or defects (with the right sign in 50 of the 51 of 0.3 eV or more), 0.33 eV (12.1%) in 16 shifts between layers (with the right sign in 16 of the 16 of 0.3 eV or more) and 0.42 eV (42% of a typical shift of 1 eV) in 38 lines counted from another element's or from a metal's Fermi level. Our marks are 25% with nine right signs in ten for each of the first two groups, and 0.5 eV for the third. By those, the first misses. Without GeO₂'s values, whose miss led us to change Ge's PAW file, the first group was 0.29 eV (26.6%) off, and the first misses. 49 more measured values have no calculated one. A measured peak's assignment to a bonding is itself often inferred, and some were measured on another shell, as Ga's and Ge's 3d. Of the shifts in the first two groups, O's 12 were 0.50 eV (32.1%) off. As a test of the frozen core, HSE06's shifts between gas molecules were set against all-electron ΔSCF in PySCF: O 1s was, on average over 15 shifts, 0.02 eV (1%) off. In r²SCAN, a cell of twice the area moved six shifts in three clean stacks by up to 0.04 eV (4% of a shift of 1 eV), and a 4 × 4 mesh of k-points by up to 0.01. A shift between two layers includes this model's interface dipole. Its error can only be judged from the band offsets, which have the functional's own error too.", "conventions": "A shift is positive where the binding energy is higher, and counts from a layer's mean line in the clean stack: O 1s from that of the amorphous SiO₂. A mean line is that of the layer's regular inner atoms, with their mean initial state and the mean screening of up to three of them. A shift's initial-state part is that of the core's Kohn–Sham level in the ground state, and its final-state part is the rest, which comes from how the hole is screened. Each binding energy is calculated as a difference from the same line in a gas, and put on an absolute scale by the measured O 1s at 539.9 eV in H₂O (as given in Huang, J. Chem. Theory Comput., 20, 7990, 2024). A shift uses no measured value. The valence edge of Si₀.₇₅Ge₀.₂₅ is its bulk's, at the layer's middle in the clean stack, in each functional's own bands, and a crystal's includes spin–orbit coupling. Its distance from this cell's last filled level is our DFT code's, with r²SCAN's for PBEsol. A measurement from the Fermi level is higher by that level's height over the edge. An IAO charge is an atom's charge in our DFT code's intrinsic atomic orbitals, in HSE06, without the hole. Atoms keep their numbers in the clean stack. A depth counts from the plane that divides two layers, which an interface's own atoms can lie on either side of. Both interfaces are strained Si₀.₇₅Ge₀.₂₅(110) under nitrided SiO₂.", "mean_lines": [{"line": "O 1s", "layer": "amorphous SiO₂", "inner_atoms": 34, "of_which_a_hole_counts_in_the_mean": 3, "shift_eV": "the zero", "O 1s binding energy from the valence edge of Si₀.₇₅Ge₀.₂₅, eV": {"HSE06": 532.25, "r²SCAN": 532.56, "PBEsol": 532.72}, "standard_deviation_of_their_initial_state_shifts_in_PBEsol_eV": 0.14, "slope_of_the_layer's_initial_state_shifts_along_z_in_PBEsol_eV_per_nm": 0.06, "part of the line that is screening by the other layers, in the continuum model, eV": -0.21}], "atoms_with_a_hole": [{"atom": "O172", "place": "5.3 Å into the amorphous SiO₂ from interface 1", "bonds_angstrom": {"Si144": 1.622, "Si159": 1.623}, "bond_angles_degrees": [153], "iao_charge": -0.91, "O 1s shift, eV": {"HSE06": 0.02, "r²SCAN": 0.02, "PBEsol": 0.01}, "parts_of_PBEsol's_shift_eV": {"initial_state": 0.12, "final_state": -0.11}}, {"atom": "O179", "place": "6.1 Å into the amorphous SiO₂ from interface 2", "bonds_angstrom": {"Si167": 1.639, "Si165": 1.647}, "bond_angles_degrees": [127], "iao_charge": -0.92, "O 1s shift, eV": {"HSE06": 0.05, "r²SCAN": 0.04, "PBEsol": 0.01}, "parts_of_PBEsol's_shift_eV": {"initial_state": 0.08, "final_state": -0.07}}, {"atom": "O228", "place": "5.8 Å into the amorphous SiO₂ from interface 2", "bonds_angstrom": {"Si138": 1.592, "Si159": 1.598}, "bond_angles_degrees": [147], "iao_charge": -0.93, "O 1s shift, eV": {"HSE06": -0.08, "r²SCAN": -0.08, "PBEsol": -0.05}, "parts_of_PBEsol's_shift_eV": {"initial_state": -0.24, "final_state": 0.19}}, {"atom": "O170", "place": "0.2 Å into the amorphous SiO₂ from interface 2", "bonds_angstrom": {"Si162": 1.625, "Si4": 1.658}, "bond_angles_degrees": [135], "iao_charge": -0.91, "O 1s shift, eV": {"HSE06": -0.97, "r²SCAN": -0.99, "PBEsol": -1.01}, "parts_of_PBEsol's_shift_eV": {"initial_state": 0.11, "final_state": -1.12}}], "agreement_of_the_functionals_on_those_shifts": {"margin": 0.1, "all methods": {"on_each_atom's_sign": {"agree": 1, "disagree": 0, "too_close_to_tell": 3}, "on_each_pair's_order": {"agree": 3, "disagree": 0, "too_close_to_tell": 3}}, "r²SCAN against HSE06": {"on_each_atom's_sign": {"agree": 1, "disagree": 0, "too_close_to_tell": 3}, "on_each_pair's_order": {"agree": 4, "disagree": 0, "too_close_to_tell": 2}, "mean_difference": -0.0075, "mean_absolute_difference_as_percent_of_the_mean_size": 2.7, "mean_absolute_difference_in_changes_between_atoms_as_percent_of_their_mean_size": 2.2}, "PBEsol against HSE06": {"on_each_atom's_sign": {"agree": 1, "disagree": 0, "too_close_to_tell": 3}, "on_each_pair's_order": {"agree": 3, "disagree": 0, "too_close_to_tell": 3}, "mean_difference": -0.015, "mean_absolute_difference_as_percent_of_the_mean_size": 10.7, "mean_absolute_difference_in_changes_between_atoms_as_percent_of_their_mean_size": 7.6}}, "PBEsol's initial-state shifts of all the O atoms, with no hole": [{"layer": "amorphous SiO₂", "bonded_to": "two Si", "atoms": 68, "mean_eV": 0.01, "range_eV": [-0.35, 0.46]}], "median minutes for one hole on 32 CPUs, with each functional starting from the last one's orbitals": {"PBEsol": 4.1, "r²SCAN": 4.5, "HSE06": 29.6}, "run_times": ["single points of the ground state in VASP, in PBEsol, then r²SCAN, then HSE06 (235 atoms): 2,572 s on 32 vCPUs (AMD EPYC).", "single points with a core hole in VASP, in PBEsol, then r²SCAN, then HSE06, 4 runs (235 atoms): 1,951 to 3,552 s each on 32 vCPUs (AMD EPYC, Intel Xeon)."]}